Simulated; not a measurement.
{"property": "core-level binding energies and their shifts (XPS)", "surface": "bare monoclinic ZrO₂(-111)", "species": "EtCOOH (propionic acid), adsorbed whole. 2 of its O are each bonded to 1 Zr of the surface; 1 of its C is bonded to 1 O of the surface. It donates 1 hydrogen bond. Within the slab 1 Zr–O bond opened.", "structure_from": "r²SCAN+rVV10 in our DFT code relaxed it, after a search with a learned potential. It's the lowest structure found in which the adsorbate stays whole, but the search also met a lower product of a reaction. In that functional it lies at -1.90 eV from the clean slab and the free adsorbate.", "series": ["Core levels after adsorption of the carboxylic acids, RCOOH, on bare monoclinic ZrO₂(-111), changing the group R", "Core levels after adsorption of ethyl compounds, EtX, on bare monoclinic ZrO₂(-111), changing the head group X", "Core levels after adsorption of EtCOOH on bare oxides, changing the oxide"], "slab": "The slab was cut from the bulk crystal, with 3 trilayers, of which the lowest is held. Its back is bare and relaxed. Here its cell has 74 O, 36 Zr, 3 C and 6 H in all, on 1.33 nm², which makes 0.75 of the added species per nm².", "definition": "A binding energy is the energy that takes one electron out of that atom's core shell, with the other electrons relaxed and the nuclei held, as in the main line of an X-ray photoelectron spectrum (XPS). It counts from the clean face's vacuum level, with the substrate's own lines held where they are on the clean face, as spectra are aligned in practice. A measured spectrum counts from the sample's Fermi level, and so lies several eV lower, so it's the distances between the lines here, the substrate's included, that compare with one. A shift is this line less the other, so that a positive one is a higher binding energy. Its initial-state part is the change in the depth of the shell's Kohn–Sham level without a hole, and its final-state part is the rest, which is negative where the hole is better screened. Satellites, multiplets and vibrations are left out.", "method": "Plane-wave PAW DFT in VASP 6.6.1, in r²SCAN, HSE06 and PBEsol, all on that one structure, with a cutoff of 450 eV, real-space projectors, Gaussian smearing of 0.05 eV, the Γ point, and the Coulomb kernel cut off across the vacuum. The PAW files are O, Zr_sv, C and H. Each energy is the difference of two self-consistent total energies, with and without the hole (ΔSCF). The hole is spherical and has no spin, and the rest of the core is frozen. The runs have no spin. The electron leaves the slab. Our own classical correction turns the thin slab, with a hole in every cell, into a thick solid with one hole. It treats the hole as a charge in a layered dielectric (after Komsa and Pasquarello, Phys. Rev. Lett. 110, 095505, 2013), whose permittivity is the slab's own answer to a field in r²SCAN. With a hole the bands' fillings are held, with few or no empty bands, so VASP's warnings of too few bands and of their order are expected. The energy is minimised until a step gains under 3 meV, or for at most 16 steps (twice, if those still gain over 30), in PBEsol from the ground state's orbitals, and then in each other functional from the last one's. That aims at the state which grows out of the ground state, though where the hole pulls an empty level down, electrons can drift into it. Charges are Bader's, from critic2, and count the hole's own. They're only a rough guide to a shift, since a hole makes its atom's basin swell, and the border between two atoms of one element moves easily. So a species' gain of Bader electrons overstates what the hole draws from the slab, most of all where its atom is bonded to the surface. A bond here is a distance within about 0.4 Å of the sum of two covalent radii.", "scale": "The calculation gives only differences, so each functional is made to match one measured line of each element, which no shift depends on: O 1s at 539.9 eV in H2O gas (as given by Ozaki et al., 2016); C 1s at 290.84 eV in CH4 gas (as given by Wang and Chong, 2025); Zr 3d5/2 at 178.8 eV from the Fermi level in zirconium (as given by the X-Ray Data Booklet), with HSE06 made to match r²SCAN on ZrCl4 gas instead. ", "known_errors": "Our lab check was on OH, water and small molecules on oxides, half of them on TiO₂. r²SCAN missed 14 measured shifts between two lines of one element in one sample by 0.30 eV on average, or 11% of their mean size (HSE06 by 0.31 eV and PBEsol by 0.29 eV), and by 1.1 at most, and had the right sign in 14 of the 14 of 0.2 eV or more. It missed 4 distances between lines of unlike elements by 0.34 eV on average, or 0.16% (HSE06 by 0.26 eV and PBEsol by 0.53 eV), and by 0.5 at most. That met our own marks. It had no case like this one, with such a species on this sort of substrate, so these values' errors may be larger. A transition metal's own line in a compound is less sure: r²SCAN missed 6 measured shifts of Ti, Cr, Fe and Co between gases by 0.45 eV on average, or 18% (HSE06 by 0.30 eV). The scale of Zr is set in a metallic crystal, and carries over to other materials less well. On such scales r²SCAN's binding energies of gases were off from measurements by -0.1 to +0.1 eV for Sn, -1.2 to -0.3 eV for Ti, -1.1 to -0.3 eV for Cr, +0.3 to +0.4 eV for Fe and +0.2 to +0.9 eV for Co (at most 0.3%), and no other element was tested. A distance between such a line and another element's has that error too, and shifts between like compounds should be surer. On the molecules by which we chose the PAW files, r²SCAN's shifts differed on average from those of all-electron PySCF, whose whole core relaxes, by 0.03 eV for O (2%; 8 molecules; 0.05 eV in the final-state part alone), 0.05 eV for C (1%; 10 molecules; 0.03 eV in the final-state part alone) and 0.05 eV for Zr (2%; 4 molecules; 0.05 eV in the final-state part alone). In tests on a few insulators and semiconductors, a line moved by 0.03 eV on average and 0.16 at most with the holes twice as far apart, at the same coverage (21 holes, in PBEsol); by 0.03 eV on average and 0.10 at most with a thicker slab (9 holes, in PBEsol); by 0.01 eV on average and 0.08 at most with a finer k-mesh (15 holes, in PBEsol); by 0.03 eV on average and 0.13 at most with a cutoff of 600 eV and exact projectors (9 holes, in r²SCAN). Between our thin slabs of one compound, the distance of the substrate's own lines from each other varies by up to about 0.4 eV (0.7 in SrTiO₃). No shift of a surface species from a free molecule was checked against measurements, and such a one also has the error of the face's vacuum level. The lines are for this coverage, and include the field of the species in the other cells. In three PBEsol tests outside metals, a quarter of the coverage moved a line by 0.14 to 0.37 eV, or 14 to 27% of the species' change to the vacuum level. A line also depends on its structure: bonds 0.02 Å shorter moved one molecule's Hf 4f by 0.22 eV.", "substrate": {"about": "Its own lines are of a hole on one atom near the clean slab's middle, which is only 4 Å under its outermost atoms, moved by their initial-state shifts to the mean of that element's atoms there.", "binding_energy_eV": {"Zr 3d5/2": {"r²SCAN": 186.73, "HSE06": 186.76, "PBEsol": 186.43}, "O 1s": {"r²SCAN": 535.15, "HSE06": 535.18, "PBEsol": 535.34}}, "standard_deviation_of_those_atoms'_levels_in_r²SCAN_eV": {"Zr": 0.09, "O": 0.29}, "electronic_permittivity_in_the_slab's_middle_in_r²SCAN": 4.9, "change_of_the_vacuum_level_from_the_clean_face's_in_r²SCAN_eV": -0.19}, "lines": [{"line": "O 1s", "atom": "O1", "which_is": "O in EtCOOH, bonded to C, and to Zr of the surface", "atoms_like_it_with_itself": 1, "bond_lengths_ang": {"C": [1.33], "surface Zr": [2.05]}, "height_over_the_clean_face's_outermost_heavy_atom_ang": 0.7, "binding_energy_eV": {"r²SCAN": 536.17, "HSE06": 536.13, "PBEsol": 536.28}, "shifts": [{"from": "the substrate's own line", "eV": {"r²SCAN": 1.02, "HSE06": 0.96, "PBEsol": 0.94}, "initial-state_part_in_r²SCAN_eV": -0.01, "final-state_part_in_r²SCAN_eV": 1.03}, {"from": "free EtCOOH's O bonded to C", "eV": {"HSE06": -1.93, "PBEsol": -1.84}, "initial-state_part_in_r²SCAN_eV": 0.13, "final-state_part_in_r²SCAN_eV": -2.02}], "in_r²SCAN": {"bader_charge_without_and_with_the_hole_e": [-1.28, -0.74], "species'_gain_of_bader_electrons_with_the_hole": 0.33, "correction_for_the_hole's_images_already_included_eV": 2.4}}, {"line": "C 1s", "atom": "C2", "which_is": "C in EtCOOH, bonded to 2 O and C, and to O of the surface", "atoms_like_it_with_itself": 1, "bond_lengths_ang": {"O": [1.33, 1.5], "C": [1.51], "surface O": [1.42]}, "height_over_the_clean_face's_outermost_heavy_atom_ang": 1.0, "binding_energy_eV": {"r²SCAN": 294.07, "HSE06": 294.27, "PBEsol": 294.02}, "shifts": [{"from": "free EtCOOH's C bonded to 2 O and C", "eV": {"r²SCAN": -0.9, "HSE06": -0.93, "PBEsol": -0.85}, "initial-state_part_in_r²SCAN_eV": 1.18, "final-state_part_in_r²SCAN_eV": -2.08}], "in_r²SCAN": {"bader_charge_without_and_with_the_hole_e": [1.57, 0.45], "species'_gain_of_bader_electrons_with_the_hole": 0.71, "correction_for_the_hole's_images_already_included_eV": 2.47}}, {"line": "O 1s", "atom": "O3", "which_is": "O in EtCOOH, bonded to H and C, and to Zr of the surface", "atoms_like_it_with_itself": 1, "bond_lengths_ang": {"H": [0.99], "C": [1.5], "surface Zr": [2.24]}, "hydrogen_bonds": ["donated to O, 1.88 Å from the H"], "height_over_the_clean_face's_outermost_heavy_atom_ang": 0.7, "binding_energy_eV": {"r²SCAN": 537.56, "HSE06": 537.58, "PBEsol": 537.62}, "shifts": [{"from": "the substrate's own line", "eV": {"r²SCAN": 2.41, "HSE06": 2.4, "PBEsol": 2.28}, "initial-state_part_in_r²SCAN_eV": 1.24, "final-state_part_in_r²SCAN_eV": 1.17}, {"from": "free EtCOOH's O bonded to H and C", "eV": {"r²SCAN": -2.45, "HSE06": -2.44, "PBEsol": -2.39}, "initial-state_part_in_r²SCAN_eV": -0.19, "final-state_part_in_r²SCAN_eV": -2.26}], "in_r²SCAN": {"bader_charge_without_and_with_the_hole_e": [-1.22, -0.79], "species'_gain_of_bader_electrons_with_the_hole": 0.3, "correction_for_the_hole's_images_already_included_eV": 2.4}}, {"line": "C 1s", "atom": "C4", "which_is": "C in EtCOOH, bonded to 2 H and 2 C", "atoms_like_it_with_itself": 1, "bond_lengths_ang": {"H": [1.09, 1.09], "C": [1.51, 1.52]}, "height_over_the_clean_face's_outermost_heavy_atom_ang": 2.4, "binding_energy_eV": {"r²SCAN": 289.92, "HSE06": 289.95, "PBEsol": 289.97}, "shifts": [{"from": "free EtCOOH's C bonded to 2 H and 2 C", "eV": {"r²SCAN": -1.51, "HSE06": -1.53, "PBEsol": -1.49}, "initial-state_part_in_r²SCAN_eV": -0.26, "final-state_part_in_r²SCAN_eV": -1.25}], "in_r²SCAN": {"bader_charge_without_and_with_the_hole_e": [0.03, -1.06], "species'_gain_of_bader_electrons_with_the_hole": 0.22, "correction_for_the_hole's_images_already_included_eV": 2.73}}, {"line": "C 1s", "atom": "C5", "which_is": "C in EtCOOH, bonded to 3 H and C", "atoms_like_it_with_itself": 1, "bond_lengths_ang": {"H": [1.09, 1.09, 1.09], "C": [1.52]}, "height_over_the_clean_face's_outermost_heavy_atom_ang": 2.8, "binding_energy_eV": {"r²SCAN": 289.75, "HSE06": 289.75, "PBEsol": 289.76}, "shifts": [{"from": "free EtCOOH's C bonded to 3 H and C", "eV": {"r²SCAN": -1.19, "HSE06": -1.2, "PBEsol": -1.19}, "initial-state_part_in_r²SCAN_eV": -0.02, "final-state_part_in_r²SCAN_eV": -1.17}], "in_r²SCAN": {"bader_charge_without_and_with_the_hole_e": [0.04, -1.12], "species'_gain_of_bader_electrons_with_the_hole": 0.14, "correction_for_the_hole's_images_already_included_eV": 2.81}}, {"line": "Zr 3d5/2", "atom": "Zr6", "which_is": "surface Zr bonded to 6 O, and to O of the species", "atoms_like_it_with_itself": 1, "bond_lengths_ang": {"O": [2.04, 2.08, 2.16, 2.16, 2.19, 2.21], "species O": [2.24]}, "height_over_the_clean_face's_outermost_heavy_atom_ang": -1.3, "binding_energy_eV": {"r²SCAN": 186.82, "HSE06": 186.87, "PBEsol": 186.5}, "shifts": [{"from": "the substrate's own line", "eV": {"r²SCAN": 0.09, "HSE06": 0.11, "PBEsol": 0.07}, "initial-state_part_in_r²SCAN_eV": -0.03, "final-state_part_in_r²SCAN_eV": 0.12}], "in_r²SCAN": {"bader_charge_without_and_with_the_hole_e": [2.65, 2.71], "correction_for_the_hole's_images_already_included_eV": 2.18}}, {"line": "O 1s", "atom": "O7", "which_is": "surface O bonded to 2 Zr, and to C of the species", "atoms_like_it_with_itself": 1, "bond_lengths_ang": {"Zr": [2.17, 2.21], "species C": [1.42]}, "height_over_the_clean_face's_outermost_heavy_atom_ang": 0.0, "binding_energy_eV": {"r²SCAN": 536.53, "HSE06": 536.54, "PBEsol": 536.65}, "shifts": [{"from": "the substrate's own line", "eV": {"r²SCAN": 1.38, "HSE06": 1.36, "PBEsol": 1.31}, "initial-state_part_in_r²SCAN_eV": 0.67, "final-state_part_in_r²SCAN_eV": 0.71}], "in_r²SCAN": {"bader_charge_without_and_with_the_hole_e": [-1.27, -0.76], "correction_for_the_hole's_images_already_included_eV": 2.35}}, {"line": "Zr 3d5/2", "atom": "Zr8", "which_is": "surface Zr bonded to 5 O, and to O of the species", "atoms_like_it_with_itself": 1, "bond_lengths_ang": {"O": [2.06, 2.08, 2.1, 2.12, 2.25], "species O": [2.05]}, "height_over_the_clean_face's_outermost_heavy_atom_ang": -1.1, "binding_energy_eV": {"r²SCAN": 186.62, "HSE06": 186.66, "PBEsol": 186.32}, "shifts": [{"from": "the substrate's own line", "eV": {"r²SCAN": -0.11, "HSE06": -0.1, "PBEsol": -0.11}, "initial-state_part_in_r²SCAN_eV": -0.27, "final-state_part_in_r²SCAN_eV": 0.16}], "in_r²SCAN": {"bader_charge_without_and_with_the_hole_e": [2.64, 2.68], "correction_for_the_hole's_images_already_included_eV": 2.21}}], "agreement_of_the_functionals": {"shifts_whose_sign_they_agree_on": 9, "shifts_whose_sign_they_disagree_on": 0, "other_shifts_within_0.1_eV_of_zero_in_one_or_more": 1, "their_mean_span": "0.06 eV, or 5% of the shifts' mean size"}, "clean_face's_top_atoms'_binding_energies_in_r²SCAN_eV": ["O bonded to 2 Zr, 0.0 Å deep: 534.21", "Zr bonded to 6 O, 1.4 Å deep: 186.75", "O bonded to 3 Zr, 0.4 Å deep: 534.88", "Zr bonded to 7 O, 1.4 Å deep: 186.50", "O bonded to 4 Zr, 2.1 Å deep: 535.05", "O bonded to 3 Zr, 0.9 Å deep: 534.73", "O bonded to 3 Zr, 2.5 Å deep: 534.99"], "structure": {"about": "In Å, with z along the outward normal. The atoms with lines are numbered, and the rest of the species and the slab's nearest atoms follow.", "cell_ang": [[11.97, 0.0, 0.0], [-4.981, 11.115, 0.0], [0.0, 0.0, 23.0]], "atoms": ["O1 0.00 0.00 0.00", "C2 -0.71 1.08 0.31", "O3 -2.17 0.87 0.05", "C4 -0.57 1.53 1.75", "C5 0.85 1.96 2.11", "Zr6 -2.21 1.77 -2.00", "O7 -0.51 2.11 -0.63", "Zr8 0.45 -1.00 -1.73", "H 0.92 2.16 3.18", "H 1.57 1.18 1.85", "H 1.15 2.86 1.57", "H -0.89 0.69 2.37", "H -1.28 2.35 1.91", "H -2.50 -0.06 0.07", "O -3.71 -1.29 -0.67", "O -4.15 1.16 -1.83", "O 1.68 -2.66 -1.60", "O -3.31 3.52 -1.83", "O -0.83 -2.53 -1.15", "O 0.45 -1.15 -3.82", "O 2.43 -0.26 -1.80", "O -0.89 3.26 -2.82", "O -1.51 -0.21 -2.50", "Zr 1.02 3.33 -1.57", "O -2.49 1.61 -4.17", "O 2.49 2.33 -0.69", "Zr -2.68 -2.24 -2.12", "O -0.14 5.18 -1.15", "Zr 3.58 -2.02 -2.12", "Zr -5.34 -0.51 -1.59", "Zr -5.35 2.92 -1.87", "Zr 0.31 -4.35 -1.56", "Zr -2.01 5.17 -2.12", "Zr -1.30 -0.22 -4.66", "Zr -1.17 3.23 -4.96", "O 1.88 2.39 -3.16"]}, "run_times": ["the ground state of a slab in VASP, in PBEsol and then r²SCAN and then HSE06, with its answer to a field (119 atoms): 2,889 s on 16 vCPUs (AMD EPYC).", "a core hole of a slab in VASP, in PBEsol and then r²SCAN and then HSE06, 8 runs (119 atoms): 1,328 to 2,586 s each on 16 vCPUs (AMD EPYC, Intel Xeon)."]}